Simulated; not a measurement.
{"formula": "HoVO4", "space_group": "I4_1/amd", "property": "the elastic constants, and the bulk, shear and Young's moduli", "method": {"name": "small strains, starting from the crystal as relaxed in vdW-DF3-opt2", "program": "VASP 6.6.1", "run_in": "vdW-DF3-opt2", "as_run": ["VASP strained the relaxed crystal, in vdW-DF3-opt2."], "in_general": "The cell is strained slightly along each independent direction, its atoms are relaxed, and the elastic constants are read from the stresses, in the ground state's own method and magnetic order. The moduli are Hill's means for a dense polycrystal at 0 K. They say how a perfect crystal gives at first, and nothing of when it yields or breaks. Our DFT code, VASP or ABINIT gives the forces and stresses, and our own scripts fit the constants to them. Outside our DFT code they also relax the atoms, and they correct VASP's stress for its cutoff.", "caveats": ["Our PAW files hold the 4f electrons of Ho in the core, as those of a trivalent ion, so its 4f moments and levels are left out unless a method treats that shell by name."]}, "notes": ["VASP strained the relaxed crystal, in vdW-DF3-opt2."], "caution": "Some of these results are doubtful; see the notes after them.", "values": {"bulk_modulus_in_GPa": 143, "shear_modulus_in_GPa": 53, "Young's_modulus_in_GPa": 142}, "structure": {"origin_choice": 2, "cell": {"a": 7.101, "c": 6.257}, "sites": [["Ho", "4a", 0, 0.75, 0.125], ["V", "4b", 0, 0.25, 0.375], ["O", "16h", 0, 0.0646, 0.1997]], "relaxed_in": "vdW-DF3-opt2", "starting_structure": "a measured one from the Crystallography Open Database"}, "notes_on_the_results": {"notes": ["Elastic constants in GPa (atoms relaxed under strains of about 1%, x along a and y in the plane of a and b): C₁₁ = 263, C₁₂ = 52.1, C₁₃ = 88.8, C₃₃ = 320, C₄₄ = 47.3, C₆₆ = 18.3.", "A polycrystal, by Hill's mean: bulk modulus 143 GPa, shear modulus 53.2 GPa, Young's modulus 142 GPa, Poisson's ratio 0.33. The crystal is so anisotropic that the mean is only a rough guide, since Reuss's and Voigt's bounds put the shear modulus between 42.8 and 63.6 GPa."]}, "run_times": {"this_calculation": ["The learned potential PET-OMat, finite-difference Hessian to precondition DFT's relaxation, 4 runs (12 atoms): 13 to 14 s each on 4 vCPUs (AMD EPYC), summing to 54 s.", "VASP, vdW-DF3-opt2 relaxation in a fixed cell for the elastic constants, 4 runs (12 atoms, 5×5×5 k-mesh): from 2.7 min (3 steps) to 4.7 min (4 steps) on 16 vCPUs (AMD EPYC), summing to 15 min.", "Together these used 4.1 vCPU-hours."]}}